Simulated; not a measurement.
{"formula": "Cs2WBr6", "space_group": "Fm-3m", "property": "dielectric response", "method": {"name": "r²SCAN+U+rVV10 (U = 3 eV on W) finite displacements for the vibrations and the Born charges, by forces and Berry phases, and HSE06 perturbation theory for the electronic permittivity, at 0 K, in its magnetic order and averaged over that order's domains", "program": "dft", "known_error": "In our tests of this method on magnetic insulators in which HSE06 gave a value, most of them with a U, the electronic permittivity was typically 5% from the measured one (12 crystals, whose mean errors reached 10%), and the static one typically 7% (15, many measured at room temperature, whose mean errors reached 21%), but no tested crystal had a moment on a 4d or 5d metal."}, "notes": ["The indices and the reflectance, at normal incidence, hold well below the gap and above the vibrations, and the polarisability is by Clausius and Mossotti's relation.", "Tensors have x along a and y in the plane of a and b, and a Born tensor is that of the atom at its site's listed position, with a row for each direction of the field.", "The listed frequencies are harmonic, at Γ and transverse, with each degenerate set given once. Stability away from Γ wasn't calculated.", "The values leave out spin–orbit coupling.", "The remaining notes are on the crystal's structure and ground state.", "The magnetic orders were compared without spin–orbit coupling, which is strong on W, and can change which is lowest.", "r²SCAN+U+rVV10 can choose the wrong magnetic order, or give one to a crystal that really has none."], "caution": "Some of these results are doubtful; see the notes after them.", "structure": {"cell": {"a": 10.678}, "sites": [["Cs", "8c", 0.25, 0.25, 0.25], ["W", "4a", 0, 0, 0], ["Br", "24e", 0.2397, 0, 0]], "relaxed_in": "r²SCAN+U+rVV10 (U = 3 eV on W)", "starting_structure": "a measured one from the Crystallography Open Database"}, "values": {"static_permittivity": 5.66, "electronic_permittivity": 3.54, "ionic_permittivity": 2.12, "refractive_index": 1.88, "principal_refractive_indices": [1.882, 1.882, 1.882], "birefringence": 0.0, "reflectance_below_the_gap": 0.094, "electronic_polarisability_Å3_per_formula_unit": 33.3, "static_permittivity_tensor": [[5.66, 0, 0], [0, 5.66, 0], [0, 0, 5.66]], "electronic_permittivity_tensor": [[3.54, 0, 0], [0, 3.54, 0], [0, 0, 3.54]], "born_charges_e": [{"site": "Cs", "mean": 1.32}, {"site": "W", "mean": 3.52}, {"site": "Br", "mean": -1.03, "tensor": [[-1.84, 0, 0], [0, -0.62, 0], [0, 0, -0.62]]}], "infrared_active_frequencies_cm-1": [59, 113, 209], "permittivity_that_each_adds": [1.3, 0.26, 0.56], "other_optical_frequencies_cm-1": [43, 50, 81, 111, 153, 207], "highest_polar_longitudinal_frequency_cm-1": 225}, "ground_state": {"method": "r²SCAN+U+rVV10", "program": "dft", "energy_above_hull_meV_per_atom": 0, "magnetic_order": "antiferromagnetic"}, "notes_on_the_results": {"notes": ["Those differ slightly, which adds to the error of any difference between the runs, and can by itself fail a check.", "Perturbation theory here doesn't take r²SCAN with spin, so the electronic permittivity is HSE06's, on the same structure. The field's k-mesh was a little too coarse. So HSE06's response is corrected by half of the change that PBEsol+U shows from that mesh to a converged one, since HSE06's electronic permittivity changed by about that share in our tests. Uncorrected, the mean electronic permittivity is 3.53.", "Of the 2.12 that the ions add to the mean permittivity, 1.30 comes from the vibration at 59 cm⁻¹ (kinetic energy 68% Cs, 17% Br and 15% W), 0.56 from that at 209 cm⁻¹ (55% Br and 45% W) and 0.26 from that at 113 cm⁻¹ (76% Br and 21% W). The polar vibrations' mean frequency, weighted by what each adds and taken over inverse squares, is 72 cm⁻¹.", "The lowest optical vibration's kinetic energy is 100% Br, and the highest one's 55% Br and 45% W.", "The structure's symmetry forbids piezoelectricity.", "For comparison, the crystal was relaxed again and calculated wholly in PBEsol, with a U of 6.2 eV on W, without dispersion forces. Its volume there is 1.5% larger. Its gap on the k-mesh is then 2.05 eV. That gives a mean electronic permittivity of 3.57 and a static one of 6.57, with the lowest vibration at 34 cm⁻¹. That relaxation, and any run in PBEsol with phonons or Berry phases, count in this record's times, but not in its values.", "The remaining notes are on the crystal's structure and ground state.", "The spins lie 7.6 Å or more apart and hardly couple, so they would be paramagnetic at all but the lowest temperatures.", "The gap in r²SCAN+U+rVV10 may be too narrow, but a U on Mo or W can also open a gap in a crystal that is really a metal."]}, "run_times": {"this_property": ["r²SCAN+U+rVV10 finite-difference Γ-point phonons with their ground state (18 atoms, 24 k-points, spin-polarised): 1.7 h on 16 vCPUs (Intel Xeon).", "r²SCAN+U+rVV10 single point with Berry-phase polarisation, 17 runs (18 atoms, 48 k-points, spin-polarised): 7 to 90 s each on 16 vCPUs, summing to 12 min.", "HSE06 single point (18 atoms, 15 k-points, spin-polarised): 12 min on 16 vCPUs (Intel Xeon).", "HSE06 DFPT permittivity and Born charges with their ground state (18 atoms, 15 k-points, spin-polarised): 55 min on 32 vCPUs (Intel Xeon).", "PBEsol+U single point, 6 runs (18 atoms, spin-polarised): from 9 s (15 k-points, light settings) to 21 s (18 k-points) on 4 vCPUs (Intel Xeon), summing to 88 s.", "PBEsol+U single point (18 atoms, 64 k-points, spin-polarised): 16 s on 16 vCPUs (Intel Xeon).", "PBEsol+U search for the lowest filling of the orbitals, 3 runs (18 atoms, 4 k-points, spin-polarised, light settings): 7 s to 2.0 min each on 4 vCPUs (Intel Xeon), summing to 2.3 min.", "PBEsol+U single point with band energies, 4 runs (18 atoms, 64 k-points, spin-polarised): from 14 s to 27 s (both of those: bands at 60 k-points) on 16 vCPUs, summing to 80 s.", "PBEsol+U DFPT permittivity and Born charges with their ground state (18 atoms, 15 k-points, spin-polarised): 2.4 min on 16 vCPUs (Intel Xeon).", "PBEsol+U DFPT permittivity and Born charges with their ground state (18 atoms, 24 k-points, further k-points of its own for the field's response, spin-polarised): 89 s on 16 vCPUs (Intel Xeon).", "PBEsol+U relaxation, 2 runs (18 atoms, spin-polarised): 20 s (18 k-points, 5 steps) and 24 s (64 k-points, 2 steps) on 16 vCPUs (Intel Xeon).", "PBEsol+U DFPT Γ-point phonons, permittivity and Born charges with their ground state (18 atoms, 24 k-points, 32-point k-mesh for the field's response in a reduced basis, spin-polarised): 23 min on 16 vCPUs (Intel Xeon).", "Together these used 72 vCPU-hours."]}}